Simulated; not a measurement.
{"formula": "BiSc3S6", "space_group": "P2_1/m", "property": "core-level binding energy in X-ray photoemission", "of": {"line": "S 2p3/2"}, "method": {"name": "HSE06 without the valence electrons' spin–orbit coupling, with a core electron taken out of one atom in a supercell of 60 atoms, and the valence electrons relaxed (ΔSCF)", "program": "dft", "known_error": "In our tests without moments, this calculation in HSE06 missed 25 measured lines of B to Ti by 0.45 eV on average, mostly on the low side."}, "notes": ["The hole leaves the supercell charged. The DFT code adds 0.21 eV for its periodic images, with the electrons' permittivity of 8.6 to 9.6 that it gives in r²SCAN.", "Counted from the valence band's top, an energy tells as much of that top as of the atom's charge, and a spectrum that is counted from the Fermi level would lie higher.", "The sites of S are numbered as the structure lists them, and a value without a site is the mean over its atoms.", "The energies are the calculation's own, with no measured line to set their scale. In the supercell, the DFT code's search for a lower state of the electrons was off. Satellites, vibrations and surfaces are left out.", "The remaining notes are on the crystal's structure and ground state.", "Without spin–orbit coupling, the gap in r²SCAN of a compound of Pb, Bi or Po can be far wider than the real one, as it is in PbTe and Bi₂Te₃.", "With spin–orbit coupling a gap in r²SCAN is usually too narrow, so it needn't be nearer the real one than the gap without."], "values": {"binding_energy_from_the_valence_band_top_eV": 159.82, "binding_energy_from_the_valence_band_top_by_site_eV": {"S1": 160.12, "S2": 159.84, "S3": 159.75, "S4": 159.57, "S5": 159.76, "S6": 159.84}, "counted_from": "the valence band's top"}, "structure": {"cell": {"a": 10.748, "b": 3.813, "c": 10.882, "beta": 109.63}, "sites": [["Bi", "2e", 0.0355, 0.25, 0.1917], ["Sc", "2e", 0.1607, 0.25, 0.5858], ["Sc", "2e", 0.4416, 0.25, 0.337], ["Sc", "2e", 0.6693, 0.25, 0.9953], ["S", "2e", 0.1223, 0.25, 0.97], ["S", "2e", 0.3911, 0.25, 0.5576], ["S", "2e", 0.4801, 0.25, 0.1144], ["S", "2e", 0.7215, 0.25, 0.7715], ["S", "2e", 0.7976, 0.25, 0.247], ["S", "2e", 0.9197, 0.25, 0.5837]], "relaxed_in": "r²SCAN", "starting_structure": "a calculated one from the Alexandria database"}, "ground_state": {"method": "r²SCAN", "program": "dft", "energy_above_hull_meV_per_atom": 47, "magnetic_order": "none"}, "notes_on_the_results": {"notes": ["The same calculation in plain r²SCAN gives a mean of 162.12 eV. Part of that difference is the core's own, and alike in all of the element's crystals.", "The energies include +0.08 eV, by which a finer search of the k-points moves their zero in the ground state's own functional."]}, "run_times": {"this_property": ["HSE06 single point (20 atoms, 18 k-points): 52 s on 16 vCPUs (Intel Xeon).", "r²SCAN DFPT permittivity and Born charges with their ground state (20 atoms, 48 k-points, further k-points of its own for the field's response): 58 s on 16 vCPUs (Intel Xeon).", "pydefect, image-charge correction: 2 s on 4 vCPUs (Intel Xeon).", "HSE06 ΔSCF core-level binding energy from a ground state and a spin-polarised core-hole run, 6 runs (60 atoms, 6 k-points): 27 to 38 min each on 32 vCPUs (Intel Xeon), summing to 3.1 h.", "r²SCAN single point (20 atoms, 18 k-points): 13 s on 4 vCPUs (Intel Xeon).", "r²SCAN ΔSCF core-level binding energy from a ground state and a spin-polarised core-hole run, 6 runs (60 atoms, 6 k-points): 79 s to 2.9 min each on 16 vCPUs (Intel Xeon), summing to 12 min.", "Together these used 104 vCPU-hours."]}}